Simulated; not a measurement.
{"formula": "C13H13NO6", "space_group": "P-1", "property": "band gap", "method": {"name": "HSE06, without phonons or spin–orbit coupling, but for the values that name the coupling", "program": "dft", "known_error": ""}, "notes": ["HSE06's band edges were sought on its k-mesh, at points where the ground state's bands lie at or near their edges, and where its own levels pointed to a narrower gap. So a place that symmetry doesn't fix is usually taken from those bands, and is only rough.", "Coordinates of k are in the reciprocal axes of the conventional cell."], "structure": {"cell": {"a": 8.013, "b": 8.286, "c": 10.231, "alpha": 85.71, "beta": 74.16, "gamma": 68.45}, "sites": [["C", "2i", 0.0028, 0.2553, 0.0084], ["C", "2i", 0.0053, 0.8628, 0.8943], ["C", "2i", 0.0415, 0.274, 0.47], ["C", "2i", 0.152, 0.0153, 0.1572], ["C", "2i", 0.1545, 0.058, 0.2978], ["C", "2i", 0.1588, 0.305, 0.9363], ["C", "2i", 0.1586, 0.3763, 0.8069], ["C", "2i", 0.1916, 0.8733, 0.8332], ["C", "2i", 0.3037, 0.2954, 0.9926], ["C", "2i", 0.3018, 0.4282, 0.7332], ["C", "2i", 0.3705, 0.9842, 0.6571], ["C", "2i", 0.4471, 0.3476, 0.9201], ["C", "2i", 0.4455, 0.4107, 0.7908], ["H", "2i", 0.0249, 0.1749, 0.5429], ["H", "2i", 0.0781, 0.6062, 0.5034], ["H", "2i", 0.0435, 0.3906, 0.765], ["H", "2i", 0.1255, 0.677, 0.0211], ["H", "2i", 0.1484, 0.8844, 0.1626], ["H", "2i", 0.1691, 0.2964, 0.465], ["H", "2i", 0.2863, 0.0049, 0.0879], ["H", "2i", 0.301, 0.2554, 0.0959], ["H", "2i", 0.3041, 0.4816, 0.6333], ["H", "2i", 0.3461, 0.0724, 0.5748], ["H", "2i", 0.4277, 1.0311, 0.7247], ["H", "2i", 0.4637, 0.8544, 0.6177], ["H", "2i", 0.443, 0.6591, 0.0355], ["O", "2i", 0.0473, 0.2222, 0.337], ["O", "2i", 0.1907, 0.9792, 0.728], ["O", "2i", 0.2455, 0.9556, 0.3655], ["O", "2i", 0.2704, 0.5627, 0.236], ["O", "2i", 0.3314, 0.7945, 0.8702], ["O", "2i", 0.415, 0.4608, 0.3918], ["N", "2i", 0.4033, 0.5341, 0.284]], "relaxed_in": "r²SCAN+rVV10", "starting_structure": "a measured one from the Crystallography Open Database"}, "values": {"band_gap_eV": 2.96, "gap_type": "indirect", "valence_top_at": "zone-boundary point k = (0.5, 0.5, 0)", "conduction_bottom_at": "near k = (−0.16, 0.25, 0.36)", "least_direct_gap_eV": 3.03, "least_direct_gap_at": "near k = (0.34, 0.58, −0.1)", "band_gap_with_spin_orbit_eV": 2.96}, "ground_state": {"method": "r²SCAN+rVV10", "program": "dft", "energy_above_hull_meV_per_atom": 326, "band_gap_eV": 2.18, "magnetic_order": "none"}, "notes_on_the_results": {"notes": ["Spin–orbit coupling doesn't change the gap in r²SCAN on this structure, and so is taken not to change HSE06's.", "The remaining notes are on the crystal's structure and ground state.", "Its volume ends 8% smaller than in the measured structure from which it began. The calculation leaves out thermal and zero-point expansion."]}, "run_times": {"this_property": ["HSE06 single point with band energies (66 atoms, 18 k-points, bands at 8 k-points): 67 s on 32 vCPUs (Intel Xeon).", "r²SCAN single point, 2 runs (66 atoms): 9 s (18 k-points) and 13 s (75 k-points) on 16 vCPUs.", "r²SCAN single point with band energies, 3 runs (66 atoms, 18 k-points): from 26 s (bands at 60 k-points) to 76 s (bands at 97 k-points) on 16 vCPUs (Intel Xeon), summing to 2.1 min.", "r²SCAN+SOC single point with band energies (66 atoms, 18 k-points, with a search for the band edges over many further k-points): 20 s on 16 vCPUs (Intel Xeon).", "Together these used 81 vCPU-minutes.", "Of these, the runs added for a study of the band edges with spin–orbit coupling (methods run: r²SCAN, r²SCAN+SOC) used 45 vCPU-minutes.", "A calculation may also rest on runs that weren't added for it."]}}